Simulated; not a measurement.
{"material": "amorphous SiO₂/largely crystalline HfO₂ with an oxide layer of 75% Sr and 25% Ho", "family": "dipole layers between amorphous silica and largely crystalline hafnia", "design": {"dopant": "Sr", "codopant": "Ho", "share": 25}, "added_cations_1e14_per_cm2": {"Ho": 1.81, "Sr": 5.44}, "method": "Learned potentials made this structure. NEP89 quenched the two films, and PET-MAD relaxed them, and then, with every mass set to 25 u, melted the middle of the stack at 5000 K, held it at 3200 K for 4.5 ps, cooled it to 1400 K in 9 ps and then to 100 K, and relaxed it. r²SCAN in our DFT code at 500 eV (PAW, Γ point, dipole correction) then relaxed it for up to 12 steps, towards 0.12 eV/Å. Atoms tagged 0 stayed where the potentials put them, and those tagged 2 moved as one body. The undoped stacks' and crystalline oxides' values were calculated beforehand in our DFT code, with the same PAW files. A threshold shift is the vacuum step of a blank, which is the same stack with a layer of HfO₂, less this stack's. The learned potential is poor for open 4f shells, so it melted Y in place of Ho, and only the DFT relaxation tells the two apart. There Ho is trivalent, with its 4f electrons held in the core, so their levels are left out of the gap.", "check_against_measurements": "This method missed its check: for six elements, differences between mean shifts were 0.32 V off, where 0.25 was allowed and predicting no change gives 0.44. That supports a large change's direction, and not its size. The other quantities are unchecked. No measured shift was compared for Ho. Measured with Sr alone, in other stacks: the most negative of five caps of unknown dose (Kirsch et al., Applied Physics Letters, 2008), whose shifts were 0.25 to 0.6 V in size (Sivasubramani et al., VLSI Symposium 2007).", "limits": "There is no silicon channel, gate metal or fixed charge, and the layer was put at the interface by hand. The potentials have no explicit long-range electrostatics. PET-MAD's energies favour large dipoles more than r²SCAN's do, so it probably exaggerates differences between layers. The slab's free faces can set its gap. The melt's height is fixed by an assumed volume for each oxide, which the added thickness mostly repeats.", "note": "This is one small glass. Its step scatters from glass to glass by 0.6 to 1.2 V, depending on the layer, so only the mean of many is a prediction. A state's shares are as our DFT code divides it among the atoms, and another division would give other shares.", "caution": "Some of these results are doubtful; see the notes after them.", "zero_of_the_shifts": "The blank only adds HfO₂ to HfO₂, which should shift nothing, yet its vacuum step lies 0.26 ± 0.05 V from that of the stack with no layer, for an unknown cause. So the zero of these shifts is unsure by about that much, and those from the blank were mostly more negative than the measured ones.", "threshold_shift_of_all_cells_V": {"mean": -0.954, "standard_error": 0.081, "cells": 128, "mean_from_the_stack_with_no_layer": -0.689}, "r2SCAN": {"vacuum_step_hafnia_less_silica_eV": -0.071, "slab_gap_eV": 4.398, "highest_filled_state_shares": {"Si": 0.0, "O": 0.93, "Hf": 0.04, "Sr": 0.02, "Ho": 0.01}, "lowest_empty_state_shares": {"Si": 0.19, "O": 0.67, "Hf": 0.08, "Sr": 0.05, "Ho": 0.01}, "threshold_shift_V": -1.842, "largest_force_left_eV_per_angstrom": 0.088, "dopants": {"Ho": {"effective_coordination_number": 5.29, "oxygen_bond_angstrom": 2.239, "share_of_its_oxygens_on_Si": 0.55, "share_of_its_oxygens_on_Hf": 0.45}, "Sr": {"effective_coordination_number": 5.56, "oxygen_bond_angstrom": 2.556, "share_of_its_oxygens_on_Si": 0.59, "share_of_its_oxygens_on_Hf": 0.48}}, "Si_O_Si_bridges": 41, "oxygens_on_one_Si": 14, "O_O_bonds": 0}, "structure_from_the_learned_potentials": {"cell_angstrom": [10.5, 10.5, 29.0], "elements": "Si Si O O O O Si Si O Si Si Si O O Si O O O O O Si Si Si O Si Si O O Si Si O Si O O O O O Si Si O O O O O O O O O O O Si O Si O O O Si O O O Si O O O O O O O O Si Si O O O O O O O O Hf Hf O Hf Hf O O Hf O O Hf Hf O O O Hf O O O O O O O Hf O O Hf Hf Hf Hf O O Hf Hf O O O Hf Hf O O O O O O Hf O O Hf Hf O O O O Hf O O Hf O O O Hf O Hf O Sr O Sr O O O Ho O O Sr Sr O O Ho O Sr Sr", "tags": "01010001011101111101010101100000111011110001101110110101101000011001101012222211222222211221121212121111111222211221222111212212121221111122111111111111111111111", "positions_angstrom": [[0.085, 1.847, 6.215], [0.957, 7.999, 9.152], [5.733, 1.923, 8.878], [2.464, 0.69, 13.317], [9.48, 2.924, 5.584], [9.494, 8.159, 6.155], [8.336, 3.964, 6.211], [1.372, 0.853, 16.255], [6.788, 7.422, 5.926], [3.175, 3.138, 11.153], [6.841, 2.059, 10.13], [3.73, 0.49, 12.391], [6.843, 3.628, 5.636], [3.862, 6.808, 11.829], [4.533, 8.182, 11.297], [9.943, 5.514, 14.069], [5.99, 8.307, 11.956], [2.187, 9.933, 16.269], [8.656, 5.58, 6.107], [0.108, 7.66, 12.832], [0.212, 9.227, 6.506], [0.538, 6.08, 13.066], [4.4, 2.756, 8.483], [0.511, 5.338, 11.59], [8.275, 7.118, 6.587], [8.873, 7.026, 9.684], [1.097, 8.648, 10.616], [4.267, 8.167, 5.144], [3.259, 9.254, 5.894], [3.869, 7.798, 8.262], [1.657, 8.867, 5.783], [5.261, 3.991, 5.897], [7.339, 2.14, 13.626], [8.085, 5.899, 10.46], [4.742, 5.608, 14.16], [4.216, 2.88, 5.272], [3.755, 9.564, 11.587], [6.643, 0.935, 12.868], [6.408, 8.59, 13.531], [3.661, 3.605, 9.651], [1.594, 2.156, 5.666], [10.28, 0.24, 6.019], [2.362, 7.375, 8.69], [4.743, 7.887, 9.648], [0.142, 1.0, 15.229], [8.092, 7.309, 8.207], [8.318, 1.738, 9.457], [3.801, 1.662, 11.25], [6.665, 3.51, 10.766], [3.715, 9.208, 7.465], [0.172, 3.812, 11.187], [9.03, 8.328, 10.667], [5.203, 6.975, 5.823], [7.256, 10.032, 13.504], [8.313, 3.641, 7.792], [10.105, 10.174, 12.256], [10.3, 8.738, 11.63], [0.012, 2.103, 7.817], [10.398, 6.774, 9.123], [4.516, 6.73, 7.263], [3.172, 1.799, 5.943], [5.078, 5.465, 5.198], [3.427, 1.845, 7.554], [2.093, 5.967, 13.576], [10.101, 3.731, 9.692], [3.462, 0.288, 5.387], [4.916, 3.97, 7.51], [3.632, 4.252, 12.201], [6.656, 0.889, 11.245], [9.313, 2.744, 8.685], [3.616, 5.695, 13.043], [0.502, 9.185, 8.125], [0.77, 9.534, 19.701], [4.336, 4.228, 22.043], [1.859, 2.472, 23.801], [4.668, 5.977, 23.855], [9.918, 2.47, 23.856], [1.86, 5.975, 23.802], [2.436, 2.091, 16.313], [7.85, 5.904, 18.328], [3.225, 9.474, 22.328], [7.108, 9.476, 23.8], [5.813, 7.723, 23.43], [0.562, 4.22, 23.43], [4.336, 0.725, 22.044], [1.808, 7.725, 21.842], [0.561, 7.721, 23.429], [3.546, 0.779, 18.334], [6.23, 0.62, 18.292], [0.564, 0.721, 23.431], [8.476, 9.473, 22.328], [7.213, 5.956, 16.451], [3.855, 6.012, 20.031], [9.588, 0.722, 22.043], [2.3, 2.487, 18.446], [7.058, 7.721, 21.842], [3.861, 6.173, 16.957], [1.859, 9.473, 23.801], [3.439, 9.455, 20.212], [7.11, 5.976, 23.802], [8.809, 2.437, 20.232], [8.813, 9.45, 20.16], [4.882, 4.058, 19.931], [1.242, 4.245, 18.112], [8.733, 0.746, 18.196], [10.374, 7.654, 19.735], [10.276, 4.208, 19.764], [3.225, 5.977, 22.328], [5.811, 0.724, 23.43], [4.667, 9.474, 23.855], [7.106, 2.473, 23.8], [2.333, 9.502, 18.33], [7.428, 9.479, 18.557], [9.919, 5.971, 23.853], [1.808, 4.224, 21.845], [3.795, 3.911, 18.261], [8.475, 2.471, 22.329], [8.476, 5.972, 22.328], [4.665, 2.477, 23.856], [5.996, 9.495, 20.14], [0.785, 2.406, 19.843], [1.565, 7.614, 18.223], [9.586, 4.22, 22.044], [6.868, 2.578, 16.657], [3.226, 2.476, 22.328], [7.058, 0.723, 21.844], [8.953, 4.121, 18.247], [5.81, 4.225, 23.431], [7.436, 2.514, 18.522], [7.056, 4.225, 21.845], [5.994, 2.396, 20.015], [1.808, 0.726, 21.843], [9.587, 7.723, 22.041], [4.84, 7.939, 19.744], [6.498, 7.442, 18.709], [0.879, 5.919, 19.936], [4.894, 0.692, 19.833], [0.916, 0.823, 17.884], [4.337, 7.726, 22.041], [9.918, 9.471, 23.855], [10.072, 0.724, 19.703], [8.859, 5.964, 20.217], [2.52, 5.809, 18.331], [5.12, 8.806, 14.52], [8.196, 0.861, 15.625], [9.212, 7.533, 18.1], [5.179, 4.22, 16.167], [7.277, 7.387, 14.085], [1.564, 2.901, 11.272], [7.225, 9.144, 16.601], [5.588, 7.446, 16.19], [5.045, 0.806, 13.325], [4.228, 8.639, 17.944], [6.015, 5.429, 9.541], [7.841, 4.55, 12.839], [9.759, 3.067, 12.263], [6.404, 4.523, 18.758], [0.456, 1.363, 13.057], [3.49, 2.467, 20.259], [4.528, 0.268, 15.96], [9.137, 7.347, 15.464]]}, "structure_after_r2SCAN": {"cell_angstrom": [10.5, 10.5, 29.0], "elements": "Si Si O O O O Si Si O Si Si Si O O Si O O O O O Si Si Si O Si Si O O Si Si O Si O O O O O Si Si O O O O O O O O O O O Si O Si O O O Si O O O Si O O O O O O O O Si Si O O O O O O O O Hf Hf O Hf Hf O O Hf O O Hf Hf O O O Hf O O O O O O O Hf O O Hf Hf Hf Hf O O Hf Hf O O O Hf Hf O O O O O O Hf O O Hf Hf O O O O Hf O O Hf O O O Hf O Hf O Sr O Sr O O O Ho O O Sr Sr O O Ho O Sr Sr", "tags": "01010001011101111101010101100000111011110001101110110101101000011001101012222211222222211221121212121111111222211221222111212212121221111122111111111111111111111", "positions_angstrom": [[0.085, 1.847, 6.215], [0.948, 7.984, 9.137], [5.733, 1.923, 8.878], [2.416, 0.586, 13.162], [9.48, 2.924, 5.584], [9.494, 8.159, 6.155], [8.336, 3.964, 6.211], [1.388, 0.252, 15.948], [6.788, 7.422, 5.926], [3.174, 3.041, 11.128], [6.834, 2.009, 10.138], [3.733, 0.384, 12.32], [6.843, 3.628, 5.636], [3.949, 6.65, 11.719], [4.566, 8.079, 11.237], [10.069, 5.369, 14.008], [6.066, 8.139, 11.774], [2.154, 9.316, 15.923], [8.656, 5.58, 6.107], [0.098, 7.593, 12.802], [0.212, 9.227, 6.506], [0.603, 6.032, 13.008], [4.4, 2.756, 8.483], [0.616, 5.292, 11.535], [8.275, 7.118, 6.587], [8.878, 6.956, 9.65], [1.071, 8.617, 10.61], [4.267, 8.167, 5.144], [3.259, 9.254, 5.894], [3.869, 7.798, 8.262], [1.657, 8.867, 5.783], [5.261, 3.991, 5.897], [7.424, 1.885, 13.548], [8.123, 5.791, 10.399], [4.785, 5.473, 14.074], [4.216, 2.88, 5.272], [3.783, 9.444, 11.548], [6.65, 0.73, 12.793], [6.479, 8.288, 13.363], [3.672, 3.59, 9.662], [1.594, 2.156, 5.666], [10.28, 0.24, 6.019], [2.362, 7.375, 8.69], [4.766, 7.846, 9.602], [0.134, 0.538, 14.986], [8.092, 7.309, 8.207], [8.321, 1.739, 9.464], [3.831, 1.578, 11.198], [6.641, 3.428, 10.838], [3.715, 9.208, 7.465], [0.206, 3.779, 11.156], [9.01, 8.237, 10.653], [5.203, 6.975, 5.823], [7.226, 9.784, 13.387], [8.313, 3.641, 7.792], [10.001, 10.12, 12.189], [10.264, 8.674, 11.609], [0.012, 2.103, 7.817], [10.406, 6.748, 9.08], [4.516, 6.73, 7.263], [3.172, 1.799, 5.943], [5.078, 5.465, 5.198], [3.427, 1.845, 7.554], [2.161, 5.984, 13.518], [10.11, 3.732, 9.673], [3.462, 0.288, 5.387], [4.916, 3.97, 7.51], [3.594, 4.119, 12.229], [6.632, 0.762, 11.169], [9.313, 2.744, 8.685], [3.644, 5.6, 12.973], [0.502, 9.185, 8.125], [0.675, 8.86, 19.35], [4.225, 3.522, 21.714], [1.749, 1.766, 23.471], [4.558, 5.271, 23.525], [9.808, 1.764, 23.526], [1.749, 5.269, 23.472], [2.455, 1.479, 16.06], [7.743, 5.22, 17.947], [3.115, 8.768, 21.998], [6.998, 8.77, 23.47], [5.703, 7.017, 23.1], [0.451, 3.513, 23.101], [4.225, 0.019, 21.714], [1.698, 7.019, 21.513], [0.45, 7.015, 23.1], [3.459, 0.096, 18.078], [6.156, -0.086, 18.068], [0.454, 0.014, 23.101], [8.366, 8.767, 21.998], [7.114, 5.342, 16.064], [3.731, 5.327, 19.719], [9.478, 0.016, 21.713], [2.208, 1.817, 18.174], [6.948, 7.015, 21.513], [3.775, 5.527, 16.7], [1.749, 8.766, 23.471], [3.331, 8.732, 19.877], [6.999, 5.27, 23.473], [8.685, 1.759, 19.908], [8.728, 8.758, 19.856], [4.768, 3.389, 19.615], [1.118, 3.548, 17.805], [8.65, 0.076, 17.898], [10.286, 6.978, 19.441], [10.142, 3.523, 19.424], [3.114, 5.27, 21.998], [5.7, 0.017, 23.101], [4.557, 8.767, 23.525], [6.996, 1.766, 23.47], [2.247, 8.823, 17.975], [7.35, 8.764, 18.285], [9.808, 5.265, 23.523], [1.698, 3.518, 21.515], [3.685, 3.25, 17.951], [8.364, 1.764, 21.999], [8.365, 5.265, 21.998], [4.555, 1.771, 23.526], [5.89, 8.756, 19.843], [0.666, 1.723, 19.547], [1.455, 6.935, 17.897], [9.475, 3.513, 21.714], [6.596, 1.83, 16.413], [3.115, 1.77, 21.998], [6.948, 0.017, 21.514], [8.82, 3.415, 17.887], [5.7, 3.519, 23.102], [7.293, 1.835, 18.255], [6.945, 3.519, 21.515], [5.867, 1.724, 19.72], [1.698, 0.02, 21.513], [9.476, 7.016, 21.711], [4.726, 7.234, 19.392], [6.382, 6.745, 18.343], [0.765, 5.228, 19.616], [4.802, -0.021, 19.569], [0.864, 0.166, 17.557], [4.226, 7.019, 21.712], [9.808, 8.765, 23.525], [9.987, 0.044, 19.393], [8.739, 5.25, 19.862], [2.397, 5.122, 18.016], [5.163, 8.391, 14.314], [8.243, 0.37, 15.423], [9.076, 6.904, 17.831], [5.073, 3.599, 15.851], [7.396, 7.054, 13.747], [1.566, 2.813, 11.19], [7.191, 8.551, 16.312], [5.447, 6.845, 15.88], [5.047, 0.636, 13.276], [4.16, 7.996, 17.592], [5.98, 5.39, 9.673], [7.87, 4.463, 12.918], [9.798, 3.045, 12.237], [6.298, 3.862, 18.439], [0.424, 1.271, 12.957], [3.385, 1.793, 19.946], [4.672, -0.216, 15.887], [9.104, 7.102, 15.344]]}, "notes_on_the_results": {"known_limit": "Where our DFT code holds a lanthanide's 4f shell in the core, it uses pslibrary's PAW files with an added f projector. That projector was set by agreement with VASP, so a repeat in VASP isn't wholly independent. "}, "run_times": ["melt and quench of 2 cells with the learned potential PET-MAD, 64 runs (161 atoms): 2,515 to 6,656 s each on 4 vCPUs (AMD EPYC, Intel Xeon).", "r²SCAN relaxation in our DFT code, 128 runs (161 atoms): 128 to 1,848 s each on 16 vCPUs (AMD EPYC, Intel Xeon).", "HSE06 single point in our DFT code, 4 runs (161 atoms): 502 to 836 s each on 16 vCPUs (AMD EPYC, Intel Xeon)."]}